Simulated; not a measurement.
{"formula": "Zr2Al3", "space_group": "P4/m", "property": "relaxed structure and formation energy", "method": {"name": "r²SCAN", "program": "dft", "known_error": "On alloys and other crystals with few anions or none in our tests, it missed measured formation enthalpies by 0.05 eV per atom and volumes by 1.5% on average. Its competing phases and elements may have used any of our builds. Put on one zero, their energies agreed within 0.13 meV per atom in nine of ten, but about one magnetic run in fifty ended in another state."}, "notes": ["A learned potential took the relaxation's first steps, and DFT finished it. No distortion of lower symmetry was looked for, except any that an order of spins or orbitals brings, so the crystal may be unstable against one.", "The hull is built from a list of measured and predicted phases of these elements, in the same method. Most of those were relaxed by a learned potential and then loosely by DFT, which in a few left the potential's cell as it was.", "In our tests the cohesive energies of 22 transition metals missed by 0.4 eV per atom on average, and a compound carries its elements' errors in proportion.", "The states at the Fermi level are averaged over about 0.1 eV.", "A label such as Al1 counts that element's sites, in the structure's order.", "The formation energy is relative to ω-Zr (lower in r²SCAN than its usual form) and fcc Al."], "structure": {"cell": {"a": 6.651, "c": 4.198}, "sites": [["Zr", "4j", 0.1952, 0.3744, 0], ["Al", "1a", 0, 0, 0], ["Al", "1d", 0.5, 0.5, 0.5], ["Al", "4k", 0.0992, 0.6924, 0.5]], "relaxed_in": "r²SCAN", "before_relaxation": {"source": "a calculated one from the Open Quantum Materials Database", "space_group": "P4/m", "cell": {"a": 6.677, "c": 4.198}, "sites": [["Zr", "4j", 0.195, 0.3748, 0], ["Al", "1a", 0, 0, 0], ["Al", "1d", 0.5, 0.5, 0.5], ["Al", "4k", 0.0998, 0.6926, 0.5]]}}, "values": {"formation_energy_eV_per_atom": -0.521, "energy_above_hull_meV_per_atom": 61, "cohesive_energy_eV_per_atom": 4.95, "band_gap_eV": 0.0, "states_at_fermi_level_per_eV_per_atom": 0.5, "unenhanced_sommerfeld_coefficient_mJ_per_K2_per_mol_of_atoms": 1.18, "density_g_per_cm3": 4.71, "volume_Å3_per_atom": 18.57, "magnetic_order": "none", "dimensions_of_bonding": 3, "is_polar": false, "nearest_neighbours_Å": {"Zr–Al": 2.81, "Al–Al": 2.88}, "neighbours": {"Zr": "9 Al at 2.81 to 3.05 Å and 3 Zr (1 at 3.09 and 2 at 3.10 Å) [cuboctahedron]", "Al1": "4 Zr at 2.81 Å and 8 Al at 3.00 Å [cuboctahedron]", "Al2": "4 Al at 2.96 Å and 8 Zr at 3.04 Å [cuboctahedron]", "Al3": "6 Al at 2.88 to 3.04 Å and 6 Zr (2 at 2.88, 2 at 2.90 and 2 at 3.05 Å) [cuboctahedron]"}, "lowest_mixture_of_other_formulas": [{"formula": "Zr6Al7", "space_group": "R-3m", "share_of_atoms": 0.52, "formation_energy_eV_per_atom": -0.558, "structure_is_by_analogy": true}, {"formula": "ZrAl2", "space_group": "P6_3/mmc", "share_of_atoms": 0.48, "formation_energy_eV_per_atom": -0.607, "structure_is_from": "the Materials Project"}], "energy_above_that_mixture_meV_per_atom": 61}, "measured": ["Measured on Zr2Al3 (Fdd2): density 4.7 g/cm³ (X-ray density).", "Measured on Al3Zr2 (orthorhombic Al3Zr2 type (oF40), Fdd2): formation enthalpy -298 kJ/mol (298 K, solution calorimetry in liquid Al).", "Measured on Zr2Al3 (Fdd2): formation enthalpy -0.57 eV/atom (Knudsen effusion).", "Measured on Zr2Al3 (Fdd2): formation enthalpy -270 kJ/mol (Knudsen effusion)."], "notes_on_the_results": {"notes": ["Another structure of this formula, one from the Materials Project in space group Fdd2, lies 52 meV per atom below the crystal. That structure has a formation energy of −0.573 eV per atom and 18.6 Å³ per atom, and is listed with 10 atoms in its primitive cell. On its own mesh of k-points, that structure's gap is zero in r²SCAN. The Materials Project or the COD lists a sample in that space group.", "No lower state came from starting with parallel or opposed spins."]}, "run_times": {"relaxation_and_ground_state": ["The learned potential PET-MAD, first guess at the structure, which DFT may not use (10 atoms): 18 s on 4 vCPUs (AMD EPYC).", "r²SCAN single point, 7 runs (10 atoms): from 8 s (192 k-points, light settings) to 22 s (504 k-points) on 4 vCPUs (Intel Xeon), summing to 94 s.", "r²SCAN single point, 5 runs (spin-polarised, light settings): from 6 s (20 atoms, 96 k-points) to 14 s (10 atoms, 180 k-points) on 16 vCPUs, summing to 47 s.", "r²SCAN relaxation (10 atoms, 192 k-points, 4 steps): 8 s on 16 vCPUs (Intel Xeon).", "r²SCAN single point with band energies (10 atoms, 250 k-points, bands at 176 k-points): 7 s on 16 vCPUs (Intel Xeon).", "Together these used 24 vCPU-minutes."]}}